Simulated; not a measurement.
{"formula": "C6H18I4N2Pb", "space_group": "P2_1/c", "property": "band gap", "method": {"name": "HSE06, without phonons or spin–orbit coupling, but for the values that name the coupling", "program": "dft", "known_error": "In our tests on ten halides of Tl or Pb, HSE06 without spin–orbit coupling missed the measured gap by 0.3 eV on average, either way."}, "notes": ["The change that spin–orbit coupling makes to the gap is from HSE06 made self-consistent with it.", "HSE06's band edges weren't searched for again with the coupling, so its gap with that may really be narrower.", "If this is a halide perovskite, its gap with the coupling is far too narrow: in our tests by 0.5 eV with germanium, and in static cubic cells by 1.1 to 2.1 with tin and 1.5 with lead.", "Coordinates of k are in the reciprocal axes of the conventional cell."], "caution": "The crystal's structure or ground state is in some doubt; see the notes after the results.", "values": {"band_gap_eV": 2.8, "gap_type": "indirect, but nearly direct", "valence_top_at": "zone-boundary point k = (0.5, 0, 0)", "conduction_bottom_at": "Γ", "least_direct_gap_eV": 2.81, "least_direct_gap_at": "zone-boundary point k = (0.5, 0, 0)", "band_gap_with_spin_orbit_eV": 2.02, "gap_type_with_spin_orbit": "direct, or nearly so", "least_direct_gap_with_spin_orbit_eV": 2.02}, "structure": {"cell": {"a": 11.605, "b": 8.349, "c": 9.054, "beta": 107.35}, "sites": [["N", "4e", 0.2447, 0.0051, 0.6767], ["H", "4e", 0.1764, 0.538, 0.0843], ["H", "4e", 0.211, 0.0245, 0.7683], ["H", "4e", 0.2693, 0.1164, 0.6457], ["H", "4e", 0.3105, 0.7223, 0.251], ["H", "4e", 0.3426, 0.6909, 0.9965], ["H", "4e", 0.4115, 0.5625, 0.3281], ["H", "4e", 0.3853, 0.0959, 0.4821], ["H", "4e", 0.4798, 0.7214, 0.1413], ["H", "4e", 0.4918, 0.5846, 0.8478], ["Pb", "2a", 0, 0, 0], ["C", "4e", 0.3479, 0.6105, 0.223], ["C", "4e", 0.4069, 0.6346, 0.0966], ["C", "4e", 0.4582, 0.0178, 0.5486], ["I", "4e", 0.0529, 0.6836, 0.8276], ["I", "4e", 0.2805, 0.0825, 0.0798]], "relaxed_in": "r²SCAN+rVV10", "starting_structure": "a measured one from the Crystallography Open Database"}, "ground_state": {"method": "r²SCAN+rVV10", "program": "dft", "energy_above_hull_meV_per_atom": 42, "band_gap_eV": 2.5, "band_gap_with_spin_orbit_eV": 1.75, "magnetic_order": "none"}, "notes_on_the_results": {"notes": ["At their nearest, the two edges' k-points lie 0.28 Å⁻¹ apart.", "The remaining notes are on the crystal's structure and ground state.", "The ground state's band edges weren't searched for again with spin–orbit coupling, so its gap with that may be too wide."]}, "run_times": {"this_property": ["HSE06 single point with band energies, 2 runs (62 atoms): 23 s (6 k-points, bands at 1 k-point) and 46 s (12 k-points, bands at 6 k-points) on 32 vCPUs (AMD EPYC).", "HSE06+SOC single point with band energies (62 atoms, 6 k-points, bands at 1 k-point): 98 s on 32 vCPUs (AMD EPYC).", "Together these used 89 vCPU-minutes."]}}